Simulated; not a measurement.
{"formula": "YSi3N5", "space_group": "P2_12_12_1", "property": "point defect", "of": {"defect": "N vacancy", "site": ["N", "4a", 0.183, 0.7045, 0.6994]}, "method": {"name": "HSE06 supercell at one k-point, with the atoms held where r²SCAN left them after a search in PBEsol, and corrected for its size", "program": "VASP 6.6.1, with our DFT code for the band gap and the permittivities, and pydefect 0.10.1 for the correction", "known_error": "Seven anion vacancies' levels were 0.5 eV from measured ones on average."}, "notes": ["Only the nearest neighbours are listed, so longer bonds may be left out.", "The remaining notes are on the crystal's structure and ground state.", "The gap in r²SCAN is typically 20 to 30% too narrow, by our tests."], "caution": "Some of these results are doubtful; see the notes after them.", "structure": {"cell": {"a": 4.715, "b": 7.74, "c": 11.158}, "sites": [["Y", "4a", 0.0034, 0.0536, 0.3201], ["Si", "4a", 0.0039, 0.7914, 0.5824], ["Si", "4a", 0.0318, 0.6626, 0.8354], ["Si", "4a", 0.0412, 0.9634, 0.0399], ["N", "4a", 0.0782, 0.8431, 0.9163], ["N", "4a", 0.1812, 0.8819, 0.1693], ["N", "4a", 0.183, 0.7045, 0.6994], ["N", "4a", 0.2048, 0.4782, 0.9002], ["N", "4a", 0.2275, 0.1452, 0.9839]], "relaxed_in": "r²SCAN", "starting_structure": "a guess, made by putting other elements into another crystal's structure, and relaxing or resizing it with learned potentials"}, "values": {"host_band_gap_eV": 5.14, "stable_charges": [3, 1, -1, -3], "further_charges_may_be_stable": true, "transition_levels": [{"charges": "+3/+1", "above_valence_band_eV": 1.3, "below_conduction_band_eV": 3.85}, {"charges": "+1/-1", "above_valence_band_eV": 3.6, "below_conduction_band_eV": 1.55}, {"charges": "-1/-3", "above_valence_band_eV": 4.86, "below_conduction_band_eV": 0.28}]}, "ground_state": {"method": "r²SCAN", "program": "our DFT code", "energy_above_hull_meV_per_atom": 31, "magnetic_order": "none"}, "notes_on_the_results": {"notes": ["Charges from +3 to −3 were calculated, in a supercell of 72 atoms whose images lie 9.1 Å apart. There, at one mean-value k-point, away from Γ, VASP relaxed 22 defect structures with PBEsol, and then, with r²SCAN, the best at each charge that the defect held. A relaxation stops, often at its first step in the second functional, once it is predicted to gain under 4 meV more in the first or 8 meV in the second, and that gain is counted. One that runs out of steps may have up to 50 meV left. The size correction (after Kumagai and Oba) uses a static permittivity of 12.4 to 17.3 by axis. Of three sites it is on the one that is lowest at a charge of +3, by 0.45 and 0.66 eV in PBEsol. Its other charges were started only there, and on another site its levels may differ. Of the five sites that N has, only three were calculated.", "VASP then ran HSE06 on seven of the defect's structures and on the perfect cell, with the atoms held. Those are the states that were stable in r²SCAN or might become so, and the hybrid hasn't tested any other charge. The valence-band top is the perfect cell's highest level, moved by r²SCAN's step from its k-point to the true top, and the gap of 5.1 eV is HSE06's by our DFT code.", "As the Fermi level rises through the gap, the defect's charge seems to go from +3 to +1, then −1, then −3. (+3/+1) lies 1.30 eV above the valence-band top and 3.85 eV below the conduction-band bottom. It takes more than one electron at once (negative U), and there the charge +2 lies 0.62 eV higher. (+1/−1) lies 3.60 eV above the valence-band top and 1.55 eV below the conduction-band bottom. It takes more than one electron at once, but there the charge 0 lies 0.09 eV higher, so near that a negative U isn't shown. (−1/−3) lies 4.86 eV above the valence-band top and 0.28 eV below the conduction-band bottom. It takes more than one electron at once, but there the charge −2 lies 0.02 eV higher, so near that a negative U isn't shown.", "Counting from the valence-band top, the study from r²SCAN's energies, in the same gap, has (+3/+1) at 1.22 eV; (+1/−1) at 3.62 eV; (−1/−2) at 4.84 eV; (−2/−3) at 4.90 eV.", "At a charge of +3, one Si atom nearby moves 1.0 Å away from the site, and then has 4 N at 1.63 to 1.93 Å. At a charge of +1, its 2 nearest Si (at first 1.70 Å away) move about 0.1 Å inwards. At a charge of −1, its 2 nearest Si (at first 1.70 Å away) move by up to 0.1 Å outwards and 0.3 Å inwards. At a charge of −3, its 2 nearest Si (at first 1.70 Å away) move about 0.2 Å inwards.", "That near the conduction-band bottom, and at so high a charge, (−1/−3) may not lie in the gap at all, given the error of the correction for the cell's size.", "The study in r²SCAN has these doubts, which the hybrid hasn't tested. A separate search, for the crystal's doping limits, found this defect lower, with a formation energy at the valence-band top of 10.16 eV at a charge of −2 and 14.84 eV at −3, though perhaps on another site. So a stable charge or a level may be missing or wrong here.", "In the study in r²SCAN, the last electron at a charge of −3 is bound hardly more deeply, if at all, than one that traps itself in the perfect crystal, which gains 0.51 eV with its self-interaction avoided. So it may belong or pass to the host, and that charge may not be stable. HSE06 often makes so wide a gap too narrow, by a few tenths of an eV or, in the widest, by over 2 eV, so levels may lie further from one edge or both than is given, and one just inside the true gap may be missed."]}, "run_times": {"this_property": ["Our DFT code, r²SCAN single point (36 atoms, 30 k-points): 22 s on 4 vCPUs (AMD EPYC).", "Our DFT code, HSE06 single point with band energies (36 atoms, 18 k-points, bands at 6 k-points): 3.4 min on 16 vCPUs (AMD EPYC).", "Our DFT code, r²SCAN single point with band energies (36 atoms, 72 k-points, bands at 4 k-points): 16 s on 16 vCPUs (AMD EPYC).", "Our DFT code, r²SCAN DFPT Γ-point phonons, permittivity and Born charges with their ground state (36 atoms, 30 k-points, further k-points of its own for the field's response): 2.4 min on 16 vCPUs (AMD EPYC).", "pydefect, finite-size charge corrections, 31 runs: 2 to 3 s each on 4 vCPUs, summing to 74 s.", "Its runs, timed or not, include those on the perfect crystal, and the semilocal search for the defect's structures."]}}